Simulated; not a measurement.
{"formula": "NaLuRuH6", "space_group": "F-43m", "property": "effective masses", "method": {"name": "r²SCAN without spin–orbit coupling or phonons, as the bare bands' conductivity masses, averaged over each edge's carriers at 300 K", "program": "The DFT code and BoltzTraP2 26.3.1"}, "notes": ["The distance to the next band is the least at one k-point, among the states within 0.1 eV of the edge.", "The remaining notes are on the crystal's structure and ground state.", "The gap in r²SCAN is typically 20 to 30% too narrow, by our tests."], "caution": "Some of these results are doubtful; see the notes after them.", "values": {"electron_mass_mₑ": 0.67, "electron_density_of_states_mass_mₑ": 1.4, "effective_density_of_conduction_states_at_300_K_per_cm3": 4e+19, "conduction_bottom_at": "X", "distance_to_the_next_conduction_band_eV": 1.68, "hole_mass_mₑ": 15, "hole_density_of_states_mass_mₑ": 35, "effective_density_of_valence_states_at_300_K_per_cm3": 5.3e+21, "valence_top_at": "W", "distance_to_the_next_valence_band_eV": 0.0}, "structure": {"cell": {"a": 6.884}, "sites": [["Na", "4a", 0, 0, 0], ["Lu", "4b", 0.5, 0.5, 0.5], ["Ru", "4c", 0.25, 0.25, 0.25], ["H", "24g", 0.0042, 0.25, 0.25]], "relaxed_in": "r²SCAN", "starting_structure": "a calculated one, made by putting other elements into a structure from the Materials Project or the Crystallography Open Database and relaxing it with the learned potential PET-OMat"}, "ground_state": {"method": "r²SCAN", "program": "dft", "energy_above_hull_meV_per_atom": 0, "magnetic_order": "none"}, "notes_on_the_results": {"on_the_method": {"known_error": "We have no test on bands as narrow as its holes', whose masses depend strongly on the functional, and whose real carriers often hop as small polarons."}}, "run_times": {"this_property": ["r²SCAN single point with band energies, 5 runs (9 atoms, 5×5×5 k-mesh): from 4 s (bands at 35 k-points) to 20 s (bands at 320 k-points) on 4 vCPUs, summing to 59 s.", "BoltzTraP2, band interpolation and Boltzmann transport (9 atoms, 4 bands, 191 irreducible k-points): 11 s on 4 vCPUs (AMD EPYC).", "Together these used 4.7 vCPU-minutes."]}}